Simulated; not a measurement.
{"material": "amorphous Hf₆₄Ba₃₆ oxide", "family": "amorphous high-κ oxides", "design": {"base": "Hf", "second": "Ba", "second_percent": 36, "third": null, "third_percent": 0, "fourth": null, "fourth_percent": 0, "nitrogen": 0}, "nominal_atomic_percent": {"Ba": 13.64, "Hf": 24.24, "O": 62.12}, "method": "One cell of this glass, which learned potentials quenched from the melt and DFT then relaxed. One cell's values scatter about the glass's. Springs kept the hot anions from pairing. So fast a quench leaves more disorder than a real glass has, and the composition may really crystallise or unmix. VASP then calculated the cells in r²SCAN+rVV10 at one k-point, without spin. A cell counts as relaxed if no force is over 0.15 eV/Å. A learned potential proposes how the ions follow a strain or a field, and directions in which it slides are pinned. That can leave one cell's modulus a fifth too high. The moduli are Voigt's averages, an upper bound. Neighbours are counted within 1.32 times the cation's usual distance to its three nearest anions, and their means are over the cations. The mean bond length averages each kind of bond's median. The formation energy is from the elements' crystals and molecules, whose runs had their own cutoff and k-meshes, with no correction. The electrons' responses are plain r²SCAN's. The spectrum is of independent electrons on a finer mesh, with the empty bands raised by HSE06's shift. Tauc's line is fitted where α is 30,000 to 200,000 per cm, and no gap is given where it ends well below the cells' lowest transitions. The index is at 633 nm, from ε∞ in a finite field, with that spectrum's dispersion.", "check_against_measurements": {"summary": "Against measurements on dense films and bulk glasses of oxides and oxynitrides, this method's mean error, and its root-mean-square error in a change, were: density 1% low and 5% (45 cases); Young's modulus 18% low and 21% (29 cases); index 1% high and 3% (34 cases); dielectric constant κ 3% low and 37% (76 cases); Tauc gap 13% low and 23% (31 cases, and 1 with no value). Over amorphous materials of all sorts, they were 1% high and 2% for 50 bond lengths, and 1% high and 13% for 53 coordination numbers. No formation energy or thermal conductivity was compared.", "properties": {"density": {"bar": "met", "least_change_taken_as_resolved": "12%"}, "Young's modulus": {"bar": "missed, with an error in a change of 21% (23% among films), against a bar of 11% and 64% for predicting no change", "least_change_taken_as_resolved": "26%"}, "refractive index": {"bar": "missed, with an error in a change of 4.1% among films, against a bar of 3.5% and 19% for predicting no change", "least_change_taken_as_resolved": "7%"}, "dielectric constant κ": {"bar": "missed, with an error in a change of 37% (45% among films), against a bar of 15% and 90% for predicting no change", "least_change_taken_as_resolved": "57%"}, "Tauc gap": {"bar": "missed, with an error in a change of 23%, against a bar of 9% and 39% for predicting no change", "least_change_taken_as_resolved": "26%"}, "mean bond length": {"bar": "missed, with an error in a change of 2.7% among films, against a bar of 2% and 22% for predicting no change", "least_change_taken_as_resolved": "4%"}, "mean coordination number": {"bar": "missed, with an error in a change of 13% (15% among films), against a bar of 10% and 69% for predicting no change", "least_change_taken_as_resolved": "17%"}}}, "atoms_in_the_cell": {"Ba": 14, "Hf": 24, "O": 62}, "density_g_per_cm3": 7.697, "youngs_modulus_gpa": 98.772, "mean_coordination": 6.447, "mean_bond_length_angstrom": 2.357, "formation_energy_ev_per_atom": -3.579, "static_dielectric_constant": 16.334, "refractive_index": 1.967, "tauc_gap_ev": 5.329, "bulk_modulus_gpa": 91.876, "shear_modulus_gpa": 37.39, "electronic_dielectric_constant": 3.763, "hse06_gap_between_levels_at_gamma_ev": 4.98, "failures": [], "structure_from_the_learned_potential": {"cubic_cell_side_angstrom": 11.693, "positions_angstrom": {"Ba": [[9.19, 8.488, 9.42], [7.041, 10.905, 6.842], [5.334, 7.805, 11.393], [10.202, 2.819, 6.245], [8.83, 7.162, 5.694], [5.138, 7.29, 7.086], [3.206, 4.318, 9.873], [4.617, 1.525, 2.597], [3.03, 10.705, 5.603], [8.393, 6.82, 1.545], [1.35, 6.555, 6.087], [5.895, 2.518, 7.956], [11.198, 4.994, 11.339], [6.414, 11.324, 10.83]], "Hf": [[7.323, 3.528, 3.806], [1.841, 2.43, 5.293], [4.964, 6.195, 2.886], [10.545, 5.061, 3.58], [0.228, 9.811, 11.222], [7.767, 5.196, 9.307], [0.651, 0.369, 3.111], [6.182, 9.674, 3.366], [8.66, 0.14, 3.682], [0.601, 1.433, 0.184], [4.495, 4.144, 5.372], [0.818, 0.865, 8.438], [6.216, 3.833, 0.321], [3.226, 0.722, 10.364], [3.458, 9.6, 8.894], [9.093, 1.974, 9.636], [1.566, 7.346, 9.943], [11.257, 8.706, 3.338], [9.087, 10.13, 0.996], [9.205, 2.382, 1.318], [10.626, 10.502, 6.072], [2.934, 10.419, 1.274], [2.054, 6.995, 1.683], [1.651, 3.923, 2.588]], "O": [[8.423, 5.102, 3.982], [2.855, 11.625, 8.481], [1.168, 2.418, 7.15], [6.501, 3.2, 5.57], [10.461, 2.18, 11.25], [10.642, 8.953, 1.374], [5.398, 4.155, 3.411], [1.349, 7.976, 3.31], [9.994, 10.482, 10.941], [11.241, 8.723, 5.374], [1.224, 6.004, 8.614], [1.511, 9.36, 9.635], [8.607, 3.562, 8.487], [3.034, 8.803, 7.13], [0.252, 10.959, 7.409], [9.166, 9.534, 7.007], [3.932, 7.671, 1.858], [7.761, 0.722, 8.99], [6.019, 4.687, 10.082], [5.491, 9.74, 8.756], [2.773, 0.703, 0.679], [2.507, 4.298, 4.815], [1.841, 8.826, 0.597], [11.118, 1.539, 1.95], [3.787, 2.076, 5.511], [4.886, 10.433, 1.981], [7.672, 9.104, 0.119], [2.291, 10.846, 3.141], [0.73, 0.662, 5.086], [1.254, 3.276, 0.761], [0.147, 3.52, 4.031], [9.724, 4.261, 1.749], [3.814, 10.474, 10.949], [0.661, 11.139, 1.135], [8.903, 2.175, 3.6], [7.606, 6.631, 8.024], [4.509, 3.112, 0.515], [8.255, 9.804, 2.983], [1.796, 2.138, 10.016], [10.731, 10.775, 3.694], [3.095, 5.325, 2.34], [8.61, 0.345, 1.502], [8.799, 6.044, 10.669], [0.7, 11.689, 10.367], [9.219, 0.241, 5.62], [11.375, 7.86, 10.603], [1.909, 6.136, 11.511], [7.987, 2.823, 11.216], [6.739, 0.01, 3.999], [10.681, 5.424, 5.555], [5.52, 9.507, 5.18], [4.599, 6.155, 4.873], [4.499, 4.588, 7.285], [4.906, 1.519, 9.989], [7.128, 2.802, 1.877], [3.602, 7.631, 9.614], [6.388, 7.675, 3.055], [10.142, 7.088, 3.385], [10.635, 1.57, 8.481], [6.082, 5.644, 1.171], [2.077, 1.97, 3.179], [0.446, 5.571, 2.281]]}}, "structure_relaxed_by_dft": {"cubic_cell_side_angstrom": 11.58, "positions_angstrom": {"Ba": [[8.886, 8.377, 9.363], [7.111, 10.537, 6.939], [5.626, 7.562, 11.161], [9.936, 2.775, 6.133], [8.629, 7.093, 5.719], [4.9, 7.179, 7.094], [2.976, 4.357, 9.26], [4.664, 1.284, 3.016], [2.621, 10.352, 5.372], [8.333, 6.783, 1.607], [1.239, 6.343, 5.589], [5.415, 1.965, 7.697], [10.949, 4.977, 11.206], [6.725, 11.386, 10.962]], "Hf": [[7.197, 3.561, 3.665], [1.745, 2.392, 5.193], [4.796, 6.059, 2.672], [10.403, 5.05, 3.541], [0.165, 9.811, 10.898], [7.448, 5.07, 9.249], [0.511, 0.373, 2.891], [6.257, 9.355, 3.563], [8.542, 0.075, 3.738], [0.368, 1.399, 0.11], [4.457, 4.102, 5.257], [1.058, 0.988, 8.459], [5.833, 3.433, 0.156], [3.442, 1.138, 10.938], [3.852, 9.933, 9.093], [9.009, 2.044, 9.41], [1.725, 7.546, 9.594], [11.468, 8.71, 3.23], [9.259, 10.043, 1.089], [8.976, 2.362, 1.294], [10.768, 10.529, 6.006], [3.023, 9.945, 1.404], [1.93, 6.842, 1.377], [1.619, 3.801, 2.46]], "O": [[8.279, 5.163, 3.917], [3.226, 0.369, 8.91], [1.435, 2.544, 7.16], [6.409, 3.124, 5.419], [10.185, 2.25, 11.123], [10.569, 8.551, 1.356], [5.249, 4.092, 3.326], [1.517, 7.614, 3.19], [9.732, 10.272, 10.719], [0.255, 8.998, 5.238], [1.826, 6.415, 8.019], [1.8, 9.59, 9.54], [8.509, 3.635, 8.333], [4.028, 9.651, 7.175], [0.653, 11.042, 7.247], [9.463, 9.357, 6.917], [3.775, 7.714, 1.507], [7.706, 0.773, 8.762], [5.669, 4.714, 10.058], [5.879, 9.774, 9.265], [2.172, 0.352, 0.908], [2.517, 4.184, 4.584], [1.639, 8.761, 0.474], [10.898, 1.71, 1.975], [3.715, 1.99, 5.419], [4.478, 10.168, 2.814], [7.705, 9.043, 0.315], [1.608, 10.236, 2.901], [0.533, 0.694, 4.931], [1.059, 3.237, 0.693], [0.166, 3.534, 3.994], [9.475, 4.242, 1.773], [4.103, 10.71, 11.339], [11.345, 11.059, 0.998], [8.675, 2.136, 3.591], [7.262, 6.559, 8.027], [4.12, 2.529, 0.8], [8.181, 9.634, 2.998], [1.823, 2.118, 10.169], [10.496, 10.667, 3.587], [3.015, 5.235, 2.014], [8.495, 0.329, 1.569], [8.508, 5.994, 10.574], [0.342, 0.09, 10.127], [9.179, 0.222, 5.638], [11.332, 7.971, 10.023], [1.759, 6.106, 11.024], [7.764, 2.82, 11.027], [6.639, 11.371, 4.25], [10.471, 5.236, 5.557], [6.374, 8.651, 5.351], [4.448, 6.101, 4.718], [4.497, 4.414, 7.196], [5.16, 1.949, 10.226], [6.879, 2.638, 1.801], [3.763, 7.881, 9.539], [6.175, 7.539, 2.696], [10.308, 7.095, 3.601], [10.697, 1.741, 8.393], [5.882, 5.288, 1.097], [2.036, 1.837, 3.136], [0.379, 5.457, 2.102]]}}, "run_times": ["melt and quench on the learned potential PET-MAD-S 1.6 (with VASP's single points, to correct its pressure), 6 runs (98 to 100 atoms): 4,716 to 22,320 s each on 4 vCPUs (AMD EPYC, Intel Xeon).", "r²SCAN+rVV10 relaxation in VASP, 6 runs (98 to 100 atoms): 403 to 3,380 s each on 16 vCPUs (AMD EPYC, Intel Xeon).", "r²SCAN response to a field in VASP, 4 runs (98 to 100 atoms): 1,047 to 2,475 s each on 16 vCPUs (AMD EPYC, Intel Xeon).", "r²SCAN+rVV10 force constants in VASP, 4 runs (98 to 100 atoms): 639 to 1,291 s each on 16 vCPUs (AMD EPYC).", "r²SCAN+rVV10 elastic constants in VASP, 6 runs (98 to 100 atoms): 1,415 to 2,770 s each on 16 vCPUs (AMD EPYC).", "HSE06 levels in VASP, 4 runs (98 to 100 atoms): 310 to 458 s each on 16 vCPUs (AMD EPYC).", "r²SCAN optical spectrum in VASP, 4 runs (98 to 100 atoms): 1,003 to 2,356 s each on 16 vCPUs (AMD EPYC, Intel Xeon)."]}